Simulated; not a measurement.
{"formula": "Bi2CuScS5", "space_group": "Cmc2_1", "property": "band gap under pressure", "method": {"name": "r²SCAN, from cells of slightly less and more volume with the shape and atoms relaxed, at 0 K", "program": "dft", "known_error": "In our tests of r²SCAN on nine mostly stiff crystals without moments, the gap's dE/d ln V was on average 1.0 eV from the measured one and its dE/dP 7 meV per GPa, though a soft crystal's error per GPa can be many times that."}, "notes": ["The slopes leave out spin–orbit coupling, which can change them.", "The remaining notes are on the crystal's structure and ground state.", "r²SCAN puts Cu's and Ag's filled d levels too high, so such a compound's gap is typically 0.6 to 1.1 eV too narrow, and can close.", "With spin–orbit coupling a gap in r²SCAN is usually too narrow, so it needn't be nearer the real one than the gap without."], "caution": "Some of these results are doubtful; see the notes after them.", "values": {"gap_slope_with_pressure_meV_per_GPa": -36.4, "gap_slope_with_log_volume_eV": 0.77, "least_direct_gap_slope_with_log_volume_eV": 0.77, "hydrostatic_bulk_modulus_GPa": 21.2}, "structure": {"cell": {"a": 3.858, "b": 18.015, "c": 11.898}, "sites": [["Bi", "4a", 0, 0.092, 0], ["Bi", "4a", 0, 0.1474, 0.4049], ["Cu", "4a", 0, 0.4264, 0.1854], ["Sc", "4a", 0, 0.1989, 0.7363], ["S", "4a", 0, 0.0593, 0.7858], ["S", "4a", 0, 0.2911, 0.389], ["S", "4a", 0, 0.3099, 0.0961], ["S", "4a", 0, 0.3462, 0.7497], ["S", "4a", 0, 0.4934, 0.0234]], "relaxed_in": "r²SCAN", "starting_structure": "a calculated one from the Alexandria database"}, "ground_state": {"method": "r²SCAN", "program": "dft", "energy_above_hull_meV_per_atom": 21, "band_gap_eV": 1.07, "band_gap_with_spin_orbit_eV": 0.75, "magnetic_order": "none"}, "notes_on_the_results": {"notes": ["With 2% less and more volume (steps of 0.02 in ln V), and the shape and atoms relaxed, the pressure changes by +0.46 and −0.39 GPa, which is a bulk modulus of 21.2 GPa. Each 1% of volume changes a by 0.08%, b by 0.74% and c by 0.18%.", "The r²SCAN gap changes by −17 meV when squeezed and by +14 meV when stretched, so dE/d ln V is 0.77 eV and dE/dP is −36.4 meV per GPa.", "The gap stays direct, so the least direct gap has nearly the same slope.", "A slope of under 1 eV in the volume is within the method's error, so even its sign is unsure."]}, "run_times": {"this_property": ["r²SCAN relaxation in a fixed cell, 6 runs (18 atoms, 120 k-points): from 35 s (4 steps) to 1.8 min (7 steps) on 16 vCPUs (Intel Xeon), summing to 6.4 min.", "r²SCAN single point with band energies, 3 runs (18 atoms, 24 k-points, bands at 54 k-points): 19 to 25 s each on 16 vCPUs (Intel Xeon), summing to 63 s.", "Together these used 2.0 vCPU-hours."]}}